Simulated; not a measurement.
{"formula": "Ca2Sn3O8", "space_group": "C2/m", "property": "electronic permittivity and Born charges", "method": {"name": "HSE06 perturbation theory, with the ions held, on the structure from r²SCAN", "program": "dft", "known_error": "In our tests of HSE06 on 19 crystals without moments, the electronic permittivity was typically 2% from the measured one, and at worst 35% too low."}, "notes": ["The indices and the reflectance, at normal incidence, hold well below the gap and above the vibrations, and the polarisability is by Clausius and Mossotti's relation. A single permittivity is a mean over directions, and the single index and the reflectance follow from the mean electronic permittivity. The principal indices are listed lowest first, and the birefringence is their spread.", "Tensors have x along a and y in the plane of a and b, and a Born tensor is that of the atom at its site's listed position, with a row for each direction of the field. An element's sites are numbered in the structure's order.", "The structure's stability wasn't tested in HSE06.", "The values leave out spin–orbit coupling.", "The remaining notes are on the crystal's structure and ground state.", "The gap in r²SCAN is typically 20 to 30% too narrow, by our tests."], "values": {"electronic_permittivity": 3.3, "refractive_index": 1.82, "principal_refractive_indices": [1.735, 1.848, 1.862], "birefringence": 0.127, "reflectance_below_the_gap": 0.084, "electronic_polarisability_Å3_per_formula_unit": 18.7, "electronic_permittivity_tensor": [[3.05, 0, -0.13], [0, 3.47, 0], [-0.13, 0, 3.37]], "born_charges_e": [{"site": "Ca", "mean": 2.46, "tensor": [[2.86, 0, 0.19], [0, 2.2, 0], [0.26, 0, 2.31]]}, {"site": "Sn1", "mean": 3.78, "tensor": [[3.3, 0, -0.98], [0, 3.71, 0], [-1.09, 0, 4.33]]}, {"site": "Sn2", "mean": 3.67, "tensor": [[2.58, 0, -0.18], [0, 4.6, 0], [-0.17, 0, 3.84]]}, {"site": "O1", "mean": -2.07, "tensor": [[-1.61, 0, 0.02], [0, -2.19, 0], [0.13, 0, -2.41]]}, {"site": "O2", "mean": -1.96, "tensor": [[-1.95, 0, 0.43], [0, -2.41, 0], [0.33, 0, -1.51]]}, {"site": "O3", "mean": -2.0, "tensor": [[-1.77, -0.27, 0.01], [-0.31, -2.03, 0.08], [0, 0.01, -2.19]]}]}, "structure": {"cell": {"a": 11.362, "b": 6.349, "c": 5.335, "beta": 110.6}, "sites": [["Ca", "4i", 0.2803, 0, 0.8453], ["Sn", "2a", 0, 0, 0], ["Sn", "4h", 0, 0.2619, 0.5], ["O", "4i", 0.1013, 0, 0.4136], ["O", "4i", 0.392, 0, 0.5585], ["O", "8j", 0.1089, 0.2206, 0.8972]], "relaxed_in": "r²SCAN", "starting_structure": "a calculated one from the Materials Project"}, "ground_state": {"method": "r²SCAN", "program": "dft", "energy_above_hull_meV_per_atom": 17, "magnetic_order": "none"}, "run_times": {"this_property": ["HSE06 single point (13 atoms, 16 k-points): 10 s on 16 vCPUs (AMD EPYC).", "HSE06 DFPT permittivity and Born charges with their ground state, 2 runs (13 atoms): 4.7 min (16 k-points) and 6.2 min (60 k-points) on 16 vCPUs (AMD EPYC).", "Together these used 3.0 vCPU-hours."]}}